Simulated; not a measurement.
{"formula": "LaY2Ag3", "space_group": "P4/mmm", "property": "magnetic moments under pressure", "method": {"name": "r²SCAN, from cells of slightly less and more volume with the shape and atoms relaxed, at 0 K", "program": "dft", "known_error": "In our tests of r²SCAN on three strongly magnetic metals, the net moment's fall with pressure was within 12% of the measured one in two of them, but three times too small in YFe₂, and in 29 crystals whose d ln m/d ln V was 1 or more, another meta-GGA found no magnetic order in half, and typically differed by a factor of two in the rest."}, "caution": "The crystal's structure or ground state is in some doubt; see the notes after the results.", "structure": {"cell": {"a": 3.676, "c": 11.121}, "sites": [["La", "1a", 0, 0, 0], ["Y", "2g", 0, 0, 0.3399], ["Ag", "1d", 0.5, 0.5, 0.5], ["Ag", "2h", 0.5, 0.5, 0.1885]], "relaxed_in": "r²SCAN", "starting_structure": "a calculated one from the Alexandria database"}, "values": {"log_moment_slope_with_log_volume": null, "hydrostatic_bulk_modulus_GPa": 65.1}, "ground_state": {"method": "r²SCAN", "program": "dft", "energy_above_hull_meV_per_atom": 5, "magnetic_order": "ferromagnetic", "kind_of_order_is_decided_in_this_method": false}, "notes_on_the_results": {"notes": ["With 2% less and more volume (steps of 0.02 in ln V), and the shape and atoms relaxed, in the same magnetic order, the pressure changes by +1.36 and −1.25 GPa, which is a bulk modulus of 65.1 GPa. Each 1% of volume changes a by 0.36% and c by 0.28%.", "The moments are too weak for a slope, at 0.036 μB per atom. From the squeezed cell to the stretched one, the integral of the spin density's size is 0.036, 0.036 and 0.036 μB per atom.", "The remaining notes are on the crystal's structure and ground state.", "The magnetic order is undecided, since the lowest states are too close to rank with confidence. DFT often gives a metal weak moments that the real one lacks, so this one's may not be real."]}, "run_times": {"this_property": ["r²SCAN relaxation in a fixed cell, 7 runs (6 atoms, 588 k-points, spin-polarised): from 15 s (2 steps) to 26 s (4 steps) on 16 vCPUs (AMD EPYC), summing to 2.2 min."]}}